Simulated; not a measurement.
{"formula": "NaPtPb2", "space_group": "Cmcm", "property": "Bader charges", "method": {"name": "r²SCAN, with Bader's analysis of the density", "program": "our DFT code", "known_error": "In our tests on over 100 crystals, our DFT code's and VASP's mean charges of an element differed by 0.01 e in the median, and by about 0.3 e at most, in perchlorates, where our DFT code's match a calculation with all the electrons."}, "notes": ["A Bader charge is not an oxidation state: in a salt it's usually smaller, and in an alloy it also counts how the atoms share the space.", "Our own script averages the atoms' charges, and gives any maximum of the density on a bond between two like atoms of a non-metal or metalloid to those atoms.", "Electrons between the atoms, as in an electride, count as an atom's unless the density has a maximum there.", "The values leave out spin–orbit coupling."], "values": {"mean_charges_e": {"Na": 0.83, "Pt": -1.11, "Pb": 0.14}, "mean_basin_volumes_Å3": {"Na": 10.1, "Pt": 28.9, "Pb": 30.4}}, "structure": {"cell": {"a": 4.412, "b": 11.224, "c": 8.052}, "sites": [["Na", "4c", 0, 0.0661, 0.25], ["Pt", "4c", 0, 0.7891, 0.25], ["Pb", "8f", 0, 0.3565, 0.0449]], "relaxed_in": "r²SCAN", "starting_structure": "a calculated one from the Open Quantum Materials Database"}, "ground_state": {"method": "r²SCAN", "program": "our DFT code", "energy_above_hull_meV_per_atom": 0, "magnetic_order": "none"}, "run_times": {"this_property": ["Our DFT code, r²SCAN single point with Bader charges (8 atoms, 480 k-points): 52 s on 4 vCPUs (Intel Xeon)."]}}